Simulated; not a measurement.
{"property": "hyperfine couplings of a paramagnetic defect, as ESR and ENDOR would see them", "host": "crystalline InGaZnO₄, with Ga and Zn ordered in rows", "formula": "InGaZnO4", "defect": "Rh on a site of Ga", "symbol": "Rh_Ga", "charge": 0, "spin_S": "1", "method": "Every coupling is calculated by DFT, and not measured, in the plane-wave PAW program VASP 6.6.1 (a patched build), with the tensors as in Szász, Hornos, Marsman and Gali (Phys. Rev. B 88, 075202). Each is under its method's name: the screened hybrid HSE06; DD-PBE0, an unscreened hybrid with a share of 1/ε∞ = 0.247 of exact exchange (with ε∞ from r²SCAN in our DFT code); the meta-GGA r²SCAN; or the GGA PBEsol. With less exact exchange a trapped carrier tends to spread further. The cell has 168 sites, on r²SCAN's lattice from our DFT code, with the Γ point alone, a cutoff of 405 eV and the PAW files Ga_d_GW, In_d, O, Rh_sv_GW and Zn_GW. The starting structure and the spin came from an earlier search over sites, shapes and spins, in r²SCAN and HSE06 in our DFT code. HSE06 relaxed it at that spin, aiming at forces under 0.05 eV/Å. Each method was then made self-consistent at that one structure and spin, from HSE06's orbitals. The contact term includes VASP's perturbative term for the core's polarisation at O and Rh, which VASP finds with a GGA's potential in every method. It leaves out the frozen core's polarisation at Ga, In and Zn. No zero-field splitting is given, since this method can't give one for spins on heavier atoms or on separate anions. The calculation is scalar-relativistic, with no spin–orbit coupling, and so has no g shift and no orbital term. It has no vibrations either. Nuclear spins, moments and abundances are from EasySpin's table, after Stone (IAEA INDC(NDS)-0658 and 0650). For Zn the quadrupole moment is from Stone's later table (INDC(NDS)-0833).", "lab_check": "For transition-metal guests' own nuclei, the method missed its check against 28 measured couplings: HSE06's median error in a coupling's size was 39%, with 8 within 30%. DD-PBE0's was 39%, r²SCAN's 51% and PBEsol's 48%. Even the 16 d³ and d⁵ ions of V to Fe, which have little orbital moment, were all too small in size in HSE06, by 30 to 57%. The 5 d⁷ and d⁸ ions of Co, Ni and Cu, whose orbital term is left out, were all too large, by 15 to 216%. For nuclei other than transition-metal guests' own, the method passed its check against 73 measured couplings of 45 centres: HSE06's median error in a coupling's size was 7%, with 65 within 30%. DD-PBE0's was 7%, r²SCAN's 10% and PBEsol's 19%. HSE06's median error in 16 measured quadrupole couplings' sizes was 8%, and 58 of 71 centres had the point group of their source's model. Signs weren't checked, and many of the measured values were read from abstracts or from others' tables. Another 8 measured centres have no finished calculation.", "known_error": "In tests in HSE06 on a few centres, the largest coupling of the atom with the most spin changed by up to 7% in a cell twice as large (5 centres, in SiC, AlN, Si₃N₄ and HfO₂), by up to 3% with a higher cutoff and finer grids (9 centres), and by under 1% when relaxed further (10). In the first two of those tests, weaker couplings changed by up to 11% and 6%. All of those were at the Γ point. For five more centres in smaller cells of InGaZnO₄, In₂O₃ and ZnO, three of them at a mean-value point, the higher cutoff and finer grids changed none by over 4%. In narrower gaps the spin reaches further, and the errors are larger: for Se⁺ in Si, in PBEsol, 512 sites on a mesh changed the nearest Si's coupling by about 20%, and a weaker one by over a factor of two. Each PAW file was tested on a few small radicals or free ions, against all-electron X2C in PySCF in the same functional, with the coupling's operator by our own code. Each isotope below has VASP's error in a for the worst test with s-like spin, and for the worst with pure p or d spin, whose a comes from polarisation alone, where there was such a test. Those errors are percentages of the all-electron HSE06 value, and a positive one lies on the side away from zero. With p or d spin, much of r²SCAN's and PBEsol's difference from HSE06 in a is this error in the core's treatment, so b and the atoms' spins compare the functionals more fairly. The field gradients weren't tested in that way. Quadrupole couplings of B, Zn, Ga, Ge and In may be somewhat off. Searching 47 defects again, with three times the random moves, found a state that was over 0.1 eV lower at 5 of their 154 stable charges (3%), all in oxides.", "definitions": "Couplings are for H = S·A·I, with the state's whole spin S, and include the sign of the isotope's magnetic moment. The isotropic part a is the contact term. The axial part b is half of the dipolar principal value of largest size, so an axial tensor has a + 2b along its axis and a − b across it. At g = 2, 28.0 MHz splits a line by 1 mT. Vzz is the electric field gradient's principal value of largest size, and η is |Vxx − Vyy|/|Vzz|. In the methods other than HSE06, b and Vzz are from the principal values whose axes lie nearest to HSE06's. An atom's spin is the net spin, in electrons, of all the space that is nearer to it than to any other atom, so a vacancy's is shared among its neighbours. The parts by angular momentum are those within its PAW sphere, which misses much of a diffuse orbital and can take in some of a neighbour's. Places are in Å from the defect's middle. They and the axes are in the Cartesian frame of the primitive cell below. A small v is a vacancy.", "notes": ["Another state, with S = 0, was relaxed too, and in HSE06 lies 0.20 eV above this one.", "Spin lies in the d shell of Rh. Except in high-spin d⁵ and octahedral d³, the missing orbital term can change its couplings by up to a factor of three, or even their sign."], "structure_in_HSE06": {"in_words": "One Rh lies on a 5-fold site of Ga, with 5 O at 2.01 to 2.05 Å.", "atoms_as_element_x_y_z_spin": ["Rh 0.00 0.00 0.00 1.48", "O -0.01 0.00 2.01 0.01", "O 1.72 1.00 -0.32 0.19", "O 0.04 0.02 -2.04 -0.02", "O -1.74 1.05 -0.22 0.14", "O 0.04 -2.04 -0.22 0.14"]}, "spin_on_all_atoms_by_element": {"HSE06": {"Ga": 0.01, "In": 0.0, "O": 0.48, "Rh": 1.48, "Zn": 0.03}, "DD-PBE0": {"Ga": 0.01, "In": 0.0, "O": 0.48, "Rh": 1.48, "Zn": 0.03}, "r²SCAN": {"Ga": 0.02, "In": 0.0, "O": 0.52, "Rh": 1.43, "Zn": 0.04}, "PBEsol": {"Ga": 0.02, "In": 0.0, "O": 0.59, "Rh": 1.33, "Zn": 0.05}}, "isotopes": {"¹⁰³Rh": {"I": "1/2", "γ/2π_MHz/T": -1.348, "natural_abundance_percent": 100.0, "tests_on_radicals": {"with pure d spin": {"all_electron_a_in_HSE06_MHz": 95.3, "VASP's_error_percent": {"HSE06": 2, "r²SCAN": 7, "PBEsol": 1}}}}, "¹⁷O": {"I": "5/2", "γ/2π_MHz/T": -5.774, "Q_barn": -0.0256, "natural_abundance_percent": 0.038, "tests_on_radicals": {"with s-like spin": {"all_electron_a_in_HSE06_MHz": -275, "VASP's_error_percent": {"HSE06": 3, "r²SCAN": 15, "PBEsol": 6}}, "with pure p spin": {"all_electron_a_in_HSE06_MHz": -58.8, "VASP's_error_percent": {"HSE06": 5, "r²SCAN": 69, "PBEsol": 19}}, "VASP's_error_in_b_in_HSE06_percent": 2}}, "⁶⁹Ga": {"I": "3/2", "γ/2π_MHz/T": 10.248, "Q_barn": 0.171, "natural_abundance_percent": 60.108, "tests_on_radicals": {"with s-like spin": {"all_electron_a_in_HSE06_MHz": 1783, "VASP's_error_percent": {"HSE06": -1, "r²SCAN": -3, "PBEsol": 0}}, "with pure p spin": {"all_electron_a_in_HSE06_MHz": -310, "VASP's_error_percent": {"HSE06": 22, "r²SCAN": 31, "PBEsol": 5}}, "VASP's_error_in_b_in_HSE06_percent": -2}}, "¹¹⁵In": {"I": "9/2", "γ/2π_MHz/T": 9.386, "Q_barn": 0.77, "natural_abundance_percent": 95.71, "tests_on_radicals": {"with s-like spin": {"all_electron_a_in_HSE06_MHz": 3007, "VASP's_error_percent": {"HSE06": -3, "r²SCAN": 0, "PBEsol": 1}}, "with pure p spin": {"all_electron_a_in_HSE06_MHz": -489, "VASP's_error_percent": {"HSE06": -3, "r²SCAN": 2, "PBEsol": -2}}, "VASP's_error_in_b_in_HSE06_percent": 0}}, "⁶⁷Zn": {"I": "5/2", "γ/2π_MHz/T": 2.669, "Q_barn": 0.122, "natural_abundance_percent": 4.1, "tests_on_radicals": {"with s-like spin": {"all_electron_a_in_HSE06_MHz": 577, "VASP's_error_percent": {"HSE06": -2, "r²SCAN": -1, "PBEsol": 0}}, "VASP's_error_in_b_in_HSE06_percent": 3}}}, "about_the_shells": "No symmetry was imposed on the runs. The approximate point group has those of the crystal's operations that keep the nearby atoms within 0.07 Å (0.2 Å in a flexible network, if its bonds match), and the main spins and their couplings within 15%, in HSE06 or on a mesh if one was run. Spins and tensors are averaged over it, since the supercell and its k-point often have less symmetry than the defect. Where they split like nuclei by more than that, the group found is too low. A shell is the nuclei of one element that lie about as far from the defect's middle and whose principal values match within about 5% of the largest, by symmetry or by chance. Its values are their mean, and its place, neighbours and axis are those of one of them. Only the defect's own atoms, those with the most spin and the most strongly coupled are given, and none that lies nearly as close to the defect's image in the next cell. The values are for one frozen structure, whose spin can be gathered on fewer atoms than ESR finds. A real centre that hops or tunnels between like distortions shows their average, and one on another of the host's sites may differ.", "approximate_point_group": "Cs", "shells": [{"nucleus": "¹⁰³Rh", "count": 1, "role": "the defect's own and the one with the most spin in HSE06", "place_Å": "0.00 0.00 0.00", "neighbours": "5 O at 2.01 to 2.05 Å", "spin_on_each_atom": {"HSE06": 1.477, "DD-PBE0": 1.477, "r²SCAN": 1.427, "PBEsol": 1.332}, "spin_in_its_sphere_in_HSE06": {"s": 0.002, "p": 0.031, "d": 1.369, "f": 0.001}, "isotropic_a_MHz": {"HSE06": 55.8, "DD-PBE0": 57.3, "r²SCAN": 61.6, "PBEsol": 31.5}, "core's_part_of_a_in_HSE06_MHz": 14.4, "axial_b_MHz": {"HSE06": 24.2, "DD-PBE0": 24.2, "r²SCAN": 21.9, "PBEsol": 22.3}, "principal_values_in_HSE06_MHz": [104, 33.6, 29.6], "axis_of_b_in_HSE06": "0.03 0.01 1.00"}, {"nucleus": "¹⁷O", "count": 1, "place_Å": "1.72 1.00 -0.32", "from_the_nearest_atom_with_the_most_spin_Å": 2.02, "neighbours": "2 Zn at 1.96 to 1.97 Å, 1 Rh at 2.02 Å and 1 Ga at 2.08 Å", "spin_on_each_atom": {"HSE06": 0.187, "DD-PBE0": 0.187, "r²SCAN": 0.199, "PBEsol": 0.211}, "spin_in_its_sphere_in_HSE06": {"s": 0.008, "p": 0.146}, "isotropic_a_MHz": {"HSE06": -29.7, "DD-PBE0": -29.6, "r²SCAN": -35.6, "PBEsol": -25.3}, "core's_part_of_a_in_HSE06_MHz": 12.4, "axial_b_MHz": {"HSE06": 7.78, "DD-PBE0": 7.79, "r²SCAN": 8.2, "PBEsol": 8.24}, "principal_values_in_HSE06_MHz": [-44.1, -30.9, -14.1], "quadrupole_coupling_eQVzz/h_MHz": {"HSE06": -2.91, "DD-PBE0": -2.9, "r²SCAN": -2.86, "PBEsol": -2.78}, "η_in_HSE06": 0.89}, {"nucleus": "¹⁷O", "count": 2, "place_Å": "0.04 -2.04 -0.22", "from_the_nearest_atom_with_the_most_spin_Å": 2.05, "neighbours": "1 Ga at 1.87 Å, 2 Zn at 1.97 to 2.25 Å and 1 Rh at 2.05 Å", "spin_on_each_atom": {"HSE06": 0.143, "DD-PBE0": 0.143, "r²SCAN": 0.151, "PBEsol": 0.161}, "spin_in_its_sphere_in_HSE06": {"s": 0.007, "p": 0.104}, "isotropic_a_MHz": {"HSE06": -28.5, "DD-PBE0": -28.4, "r²SCAN": -33.1, "PBEsol": -24.3}, "core's_part_of_a_in_HSE06_MHz": 8.69, "axial_b_MHz": {"HSE06": -6.31, "DD-PBE0": -6.3, "r²SCAN": -6.47, "PBEsol": -6.51}, "principal_values_in_HSE06_MHz": [-41.1, -27.4, -16.9], "quadrupole_coupling_eQVzz/h_MHz": {"HSE06": 5.38, "DD-PBE0": 5.37, "r²SCAN": 5.31, "PBEsol": 5.27}, "η_in_HSE06": 0.42}, {"nucleus": "⁶⁹Ga", "count": 2, "place_Å": "-1.67 2.90 0.05", "from_the_nearest_atom_with_the_most_spin_Å": 3.35, "neighbours": "5 O at 1.87 to 2.19 Å", "spin_on_each_atom": {"HSE06": 0.007, "DD-PBE0": 0.007, "r²SCAN": 0.008, "PBEsol": 0.01}, "spin_in_its_sphere_in_HSE06": {"s": 0.002, "p": 0.003, "d": 0.003}, "isotropic_a_MHz": {"HSE06": 20.6, "DD-PBE0": 20.8, "r²SCAN": 25.4, "PBEsol": 31.0}, "axial_b_MHz": {"HSE06": 1.61, "DD-PBE0": 1.62, "r²SCAN": 1.78, "PBEsol": 2.02}, "principal_values_in_HSE06_MHz": [23.9, 19.8, 18.3], "axis_of_b_in_HSE06": "0.29 0.94 0.20", "quadrupole_coupling_eQVzz/h_MHz": {"HSE06": 11.7, "DD-PBE0": 11.8, "r²SCAN": 11.0, "PBEsol": 9.71}, "η_in_HSE06": 0.47}, {"nucleus": "⁶⁹Ga", "count": 1, "place_Å": "1.66 0.96 -2.39", "from_the_nearest_atom_with_the_most_spin_Å": 3.07, "neighbours": "5 O at 1.90 to 2.08 Å", "spin_on_each_atom": {"HSE06": -0.002, "DD-PBE0": -0.002, "r²SCAN": -0.002, "PBEsol": -0.002}, "spin_in_its_sphere_in_HSE06": {"s": -0.001, "p": -0.001}, "isotropic_a_MHz": {"HSE06": -10.0, "DD-PBE0": -9.93, "r²SCAN": -15.1, "PBEsol": -18.9}, "axial_b_MHz": {"HSE06": 0.46, "DD-PBE0": 0.46, "r²SCAN": 0.47, "PBEsol": 0.43}, "principal_values_in_HSE06_MHz": [-10.6, -10.4, -9.1], "axis_of_b_in_HSE06": "-0.64 -0.37 0.67", "quadrupole_coupling_eQVzz/h_MHz": {"HSE06": 9.39, "DD-PBE0": 9.42, "r²SCAN": 9.26, "PBEsol": 9.74}, "η_in_HSE06": 0.2}, {"nucleus": "¹¹⁵In", "count": 1, "place_Å": "1.67 0.96 3.13", "from_the_nearest_atom_with_the_most_spin_Å": 3.67, "neighbours": "6 O at 2.16 to 2.24 Å", "spin_on_each_atom": {"HSE06": 0.0, "DD-PBE0": 0.0, "r²SCAN": 0.001, "PBEsol": 0.001}, "isotropic_a_MHz": {"HSE06": 2.29, "DD-PBE0": 2.31, "r²SCAN": 3.56, "PBEsol": 7.39}, "axial_b_MHz": {"HSE06": 0.45, "DD-PBE0": 0.45, "r²SCAN": 0.5, "PBEsol": 0.56}, "principal_values_in_HSE06_MHz": [3.18, 1.9, 1.77], "axis_of_b_in_HSE06": "0.57 0.33 0.75", "quadrupole_coupling_eQVzz/h_MHz": {"HSE06": 196, "DD-PBE0": 196, "r²SCAN": 187, "PBEsol": 191}, "η_in_HSE06": 0.48}, {"nucleus": "¹⁷O", "count": 1, "place_Å": "-0.01 0.00 2.01", "from_the_nearest_atom_with_the_most_spin_Å": 2.01, "neighbours": "1 Rh at 2.01 Å and 3 In at 2.21 to 2.24 Å", "spin_on_each_atom": {"HSE06": 0.007, "DD-PBE0": 0.007, "r²SCAN": 0.009, "PBEsol": 0.019}, "spin_in_its_sphere_in_HSE06": {"p": -0.001}, "isotropic_a_MHz": {"HSE06": -0.91, "DD-PBE0": -0.9, "r²SCAN": -2.05, "PBEsol": -1.02}, "core's_part_of_a_in_HSE06_MHz": 0.03, "axial_b_MHz": {"HSE06": 1.73, "DD-PBE0": 1.72, "r²SCAN": 1.98, "PBEsol": 1.4}, "principal_values_in_HSE06_MHz": [-3.04, 2.54, -2.24], "axis_of_b_in_HSE06": "0.00 0.00 1.00", "quadrupole_coupling_eQVzz/h_MHz": {"HSE06": -3.45, "DD-PBE0": -3.43, "r²SCAN": -3.26, "PBEsol": -3.19}, "η_in_HSE06": 0.08}, {"nucleus": "⁶⁷Zn", "count": 2, "place_Å": "1.67 2.91 0.14", "from_the_nearest_atom_with_the_most_spin_Å": 3.36, "neighbours": "4 O at 1.97 to 1.99 Å", "spin_on_each_atom": {"HSE06": 0.008, "DD-PBE0": 0.008, "r²SCAN": 0.011, "PBEsol": 0.015}, "spin_in_its_sphere_in_HSE06": {"s": 0.001, "p": 0.002, "d": 0.005}, "isotropic_a_MHz": {"HSE06": 1.92, "DD-PBE0": 1.97, "r²SCAN": 2.67, "PBEsol": 4.53}, "axial_b_MHz": {"HSE06": 0.5, "DD-PBE0": 0.5, "r²SCAN": 0.67, "PBEsol": 0.81}, "principal_values_in_HSE06_MHz": [2.92, 1.78, 1.05], "axis_of_b_in_HSE06": "-0.23 0.93 0.30", "quadrupole_coupling_eQVzz/h_MHz": {"HSE06": 4.31, "DD-PBE0": 4.32, "r²SCAN": 4.41, "PBEsol": 4.71}, "η_in_HSE06": 0.79}], "agreement_between_methods": {"about": "Each is against HSE06. The overlap is 1 − Σ|s − s′|/Σ(|s| + |s′|) over all atoms, and is 1 where their spins are the same. The counts and the mean are over the shells above that have a principal value of 5 MHz or more in HSE06, and the mean is of the changes' sizes, in the principal value whose axis lies nearest to that of HSE06's largest. DD-PBE0 has nearly HSE06's share of exact exchange in this host, so their agreement is little test.", "DD-PBE0": {"overlap_of_the_atoms'_spins": 1.0, "shells_with_the_same_sign_of_a": "5 of 5", "same_strongest_shell": true, "mean_change_in_the_largest_principal_value_percent": 1}, "r²SCAN": {"overlap_of_the_atoms'_spins": 0.97, "shells_with_the_same_sign_of_a": "5 of 5", "same_strongest_shell": true, "mean_change_in_the_largest_principal_value_percent": 19}, "PBEsol": {"overlap_of_the_atoms'_spins": 0.93, "shells_with_the_same_sign_of_a": "5 of 5", "same_strongest_shell": true, "mean_change_in_the_largest_principal_value_percent": 36}}, "host_crystal": {"space_group": "P2/m", "primitive_cell_Å": ["6.6346 0.0248 0.0275", "-1.6479 2.8543 0.0000", "1.6985 0.9806 8.6074"], "supercell_matrix": [[-2, -3, 1], [0, 3, -1], [-1, -3, -1]], "nearest_image_Å": 13.2}, "run_times": ["a rough start in PBEsol or PBEsol+U, an HSE06 relaxation, and the couplings in HSE06 and then in the three other methods, in VASP (168 atoms): 7,297 s on 32 vCPUs (Intel Xeon).", "a rough start in PBEsol or PBEsol+U and an HSE06 relaxation of the other state, in VASP (168 atoms): 21,580 s on 32 vCPUs (AMD EPYC)."]}